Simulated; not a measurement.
{"step": "HCN* → CH* + N*", "face": "IrAl(110)", "about": "Part of a network of reactions for the thermal atomic layer deposition of IrAl on itself. The slab was cut from the crystal at rev-vdW-DF2's lattice (a = 3.006 Å), and is 6.5 Å thick, with its lowest 50% of atoms held and Al and Ir outermost. In rev-vdW-DF2 it had the lowest surface energy, by only 1 to 3%, of 8 endings of 5 low-index faces that aren't polar, each in its smallest cell, at chemical potentials midway between those of the film's equilibria with its two neighbouring solids. In rev-vdW-DF2's tests of this slab with Cl, CO and an adatom, a finer k-mesh than the energies' moved an energy of adsorption by up to 0.04 eV (2.2%), a wider cell (where the site was the same) by 0.02 eV (1.0%), and more held layers by 0.08 eV (4.1%), where the percentages are of those energies' mean size.", "method": "Plane-wave PAW DFT in our DFT code. rev-vdW-DF2 made the structures and vibrations, from starts that learned potentials proposed, and r²SCAN+rVV10, optB88-vdW and RPBE are single points on those structures. optB88-vdW is close kin to rev-vdW-DF2, so their agreement shows little, and RPBE has no dispersion, so it binds large fragments too weakly. A star marks what is adsorbed. Each fragment is alone in its cell on a clean face, where a film that grows is crowded and rough. Energies are electronic, with no zero-point energy unless they say so. The slab is Al32Ir32, with its lowest 32 atoms held, in a cell of 1.02 nm² by 22.5 Å, with a dipole correction. Its k-mesh is 2×2 shifted for structures and 3×3 for energies, which are extrapolated from a Gaussian smearing of 0.2 eV. Each energy had a search for lower electronic states. rev-vdW-DF2's also tested for a magnet, and the other methods have spin only where it found one. Wavenumbers are with the slab held still, so by the reduced mass the stretch of a bond to one of its atoms is too low, by up to about half where that atom is much the lighter. Reactants and products are each at their lowest found, and apart, from runs that aren't among those timed here. Free molecules and solids were relaxed in rev-vdW-DF2 too, in cells and meshes of their own, and each method has one cutoff for them and the slab. Atoms count as bonded within 1.22 times the sum of their covalent radii plus 0.1 Å, and hollows of different stacking aren't told apart.", "search": "The learned potential PET-MAD began 18 scans and 40 guesses with the bonds half made, and refined the lowest, which it also tried at 24 other places. Another learned potential climbed from 32 copies of the lowest tops. DFT tried 1 of the lowest paths, and a lower one may exist. Moves between sites and conformers are taken to be faster than the step. One calculator jumped between all these structures, which is the likely cause of any warning on its trajectory's energy.", "known_errors": ["Against 15 barriers of small molecules on Ru, Rh, Ir and NiAl, derived from measurements (three are those of functionals that match molecular beams, one of them RPBE), the mean absolute error was 0.41 eV (46% of the mean size) in rev-vdW-DF2, 0.50 (55%) in r²SCAN+rVV10, 0.35 (39%) in optB88-vdW and 0.16 (18%) in RPBE. On average rev-vdW-DF2 put the 7 from the gas 0.56 eV (77%) too low, the 5 splittings on the surface 0.29 eV (31%) too low and the 3 recombinations 0.28 eV (22%) too high. In rev-vdW-DF2, 29 differences between them of over 0.2 eV (0.87 on average) were 58% off, and 86% had the right sign. So rev-vdW-DF2 missed our pass mark (0.2 eV and 25%, with differences under 50% off and 85% right in sign). RPBE met it. Trends between faces are barely tested. No measured case had a halogen, a precursor or a large ligand, or was on Mo or a silicide.", "A random 162 steps were searched again on PET-MAD alone, about three times as hard and from another seed. In rev-vdW-DF2 its top was over 0.1 eV lower (about 14% of a typical barrier) in 24, and that much higher in 11. Only 10 of the lower ones were converged saddles that lead to the products, and those were at most 0.5 eV lower.", "As a test of the program alone, VASP made r²SCAN+rVV10 single points on the same structures for 1099 steps of smaller fragments without spin. Its barriers differed from our DFT code's by a mean 0.004 eV (0.6% of their mean size), and by at most 0.03."], "outcome": "The top is a saddle that was converged on DFT's forces, with a negative curvature along its mode. DFT relaxations from its two sides gave the structures before and after it. Those could stop at 0.05 eV/Å, so either may be a shelf and no true minimum.", "top_above_the_reactants_eV": {"rev-vdW-DF2": 1.39, "r²SCAN+rVV10": 1.58, "optB88-vdW": 1.3, "RPBE": 1.41, "range": "0.28 eV, 20% of their mean size (0.28 eV without RPBE)"}, "top_above_the_free_molecule_eV": {"rev-vdW-DF2": 0.14, "r²SCAN+rVV10": 0.03, "optB88-vdW": 0.22, "RPBE": 0.91, "range": "0.88 eV, 271% of their mean size (0.19 eV without RPBE)", "signs": "too near zero to tell"}, "reaction_energy_eV": {"rev-vdW-DF2": 0.41, "r²SCAN+rVV10": 0.42, "optB88-vdW": 0.32, "RPBE": 0.47, "range": "0.15 eV, 37% of their mean size (0.10 eV without RPBE)", "signs": "agree"}, "rates": {"about": "By transition-state theory, at kT/h over the highest in free energy of the top and the two sides, with no tunnelling, diffusion or count of equivalent paths. Where two fragments meet, a constant is per site, and is to be multiplied by both coverages. The adsorbate's atoms vibrate harmonically on a rigid slab, with imaginary modes and those under 50 cm⁻¹ raised to that, which understates the entropy of what is loosely bound.", "°C": [200, 300, 400], "forward": {"rev-vdW-DF2_zero_point_change_to_the_top_eV": -0.05, "rev-vdW-DF2_prefactor_over_the_top_at_300_°C_per_s": "4.9e+12", "log10_rate_constant_per_s": {"rev-vdW-DF2": [-1.6, 0.9, 2.7], "r²SCAN+rVV10": [-3.6, -0.7, 1.3], "optB88-vdW": [-0.6, 1.7, 3.4], "RPBE": [-1.8, 0.7, 2.5], "range": [3.0, 2.4, 2.1], "range_without_RPBE": [3.0, 2.4, 2.1]}}, "backward": {"rev-vdW-DF2_zero_point_change_to_the_top_eV": -0.01, "rev-vdW-DF2_prefactor_over_the_top_at_300_°C_per_s": "2.4e+12", "log10_rate_constant_per_s": {"rev-vdW-DF2": [1.9, 3.8, 5.1], "r²SCAN+rVV10": [0.1, 2.3, 3.8], "optB88-vdW": [2.0, 3.8, 5.1], "RPBE": [2.3, 4.1, 5.3], "range": [2.2, 1.8, 1.5], "range_without_RPBE": [1.9, 1.5, 1.3]}}, "from_the_gas": {"about": "Of an ideal gas that is trapped at every collision, and then either leaves or takes this step, on 15 sites a nm².", "collisions_per_site_and_s_at_10_Pa": [16000.0, 14000.0, 13000.0], "log10_chance_per_collision": {"rev-vdW-DF2": [-5.6, -5.3, -5.0], "r²SCAN+rVV10": [-4.4, -4.3, -4.2], "optB88-vdW": [-6.4, -5.9, -5.6], "RPBE": [-13.8, -12.0, -10.8], "range": [9.4, 7.7, 6.6], "range_without_RPBE": [2.0, 1.6, 1.4]}}}, "in_rev-vdW-DF2": {"apart": {"HCN*": "C to 1 Al and 2 Ir; N to 1 Al and 2 Ir", "CH*": "C to 2 Ir", "N*": "N to 2 Al and 2 Ir"}, "along_the_path": {"before": {"eV_against_the_top_on_the_structures_mesh": -1.27, "parting_C1–N3_Å": 1.32, "bonded": "C to 2 Ir; N to 1 Al and 1 Ir"}, "top": {"eV_against_the_top_on_the_structures_mesh": 0.0, "parting_C1–N3_Å": 2.05, "bonded": "C to 1 Al and 2 Ir; N to 2 Al and 1 Ir"}, "after": {"eV_against_the_top_on_the_structures_mesh": -0.72, "parting_C1–N3_Å": 3.13, "bonded": "C to 1 Al and 2 Ir; N to 2 Al and 2 Ir"}}, "at_the_top": {"bonds_to_the_slab_Å": {"C1–Ir(s)": [1.96, 2.04], "C1–Al(s)": [2.5], "N3–Al(s)": [1.87, 1.91], "N3–Ir(s)": [2.17]}, "own_bonds_Å": {"C1–H2": 1.09}, "bader_charge_e": -1.78, "bader_charges_e": {"C1": -0.37, "H2": 0.12, "N3": -1.54}, "work_function_eV": {"clean": 5.22, "with_it": 5.01}, "d_band_centre_of_the_bonded_atoms_when_clean_eV": -1.69, "largest_move_of_a_slab_atom_Å": 0.23, "wavenumbers_cm-1": "373i 269 370 433 539 626 712 856 3071", "structure_Å": "C1 0.00 0.00 1.24; H2 -0.05 -0.12 2.33; N3 -2.03 -0.19 1.03; Al(s) -1.71 1.36 0.04; Ir(s) 0.93 1.06 -0.11; Ir(s) -0.62 -1.32 -0.18; Al(s) -3.34 -1.31 0.20"}}, "notes": ["No barrier was sought between the gas and its adsorbed state."], "run_times": ["a search for a fragment's poses with the learned potential PET-MAD (67 atoms): 92 s on 16 vCPUs (AMD EPYC).", "a search for a step's saddles with the learned potential PET-MAD (67 atoms): 283 s on 16 vCPUs (Intel Xeon).", "rev-vdW-DF2 search for a saddle and its ends in our DFT code, with the learned potential PET-MAD choosing the steps (67 atoms): 327 s on 16 vCPUs (AMD EPYC).", "rev-vdW-DF2 relaxation of a slab in our DFT code (64 atoms): 18 s on 16 vCPUs (AMD EPYC).", "rev-vdW-DF2 single point on a slab in our DFT code, with a search for lower electronic states, 3 runs (64 to 67 atoms): 18 to 260 s each on 16 vCPUs (AMD EPYC, Intel Xeon).", "r²SCAN+rVV10 single point on a slab in our DFT code, with a search for lower electronic states, 2 runs (64 to 67 atoms): 67 to 79 s each on 16 vCPUs (AMD EPYC).", "optB88-vdW single point on a slab in our DFT code, with a search for lower electronic states, 2 runs (64 to 67 atoms): 24 to 57 s each on 16 vCPUs (AMD EPYC, Intel Xeon).", "RPBE single point on a slab in our DFT code, with a search for lower electronic states, 2 runs (64 to 67 atoms): 18 to 41 s each on 16 vCPUs (AMD EPYC, Intel Xeon).", "searches for saddles and their ends with a learned potential, and not DFT (67 atoms): 19 s on one shared H100.", "rev-vdW-DF2 force constants of an adsorbate by finite differences in our DFT code (67 atoms): 193 s on 16 vCPUs (Intel Xeon)."]}